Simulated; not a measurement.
{"formula": "YCr2Fe2", "space_group": "I4/mmm", "property": "relaxed structure and formation energy", "method": {"name": "r²SCAN", "program": "dft", "known_error": "On magnetic metals in our tests, it missed measured formation enthalpies by 0.08 eV per atom and volumes by 2% on average. Its competing phases and elements may have used any of our builds. Put on one zero, their energies agreed within 0.13 meV per atom in nine of ten, but about one magnetic run in fifty ended in another state."}, "notes": ["A learned potential took the relaxation's first steps, and DFT finished it. No distortion of lower symmetry was looked for, except any that an order of spins or orbitals brings, so the crystal may be unstable against one.", "The hull is built from a list of measured and predicted phases of these elements, in the same method. Most of those were relaxed by a learned potential and then loosely by DFT, which in a few left the potential's cell as it was.", "In our tests the cohesive energies of 22 transition metals missed by 0.4 eV per atom on average, and a compound carries its elements' errors in proportion.", "The states at the Fermi level are averaged over about 0.1 eV.", "Our list of phases has no other structure of this formula, so none was compared.", "r²SCAN puts the magnetic metals Cr, Fe and Co too low in energy beside many of their compounds, so one that has been made can seem unstable, most of all where that element is among its competing phases. In our tests, the formation energies of CoSb, Co₂P, Zr₂Co, HfCo₂, FeGe, FeSi and Cr₃Si lay about 0.1 to 0.2 eV per atom above measured ones, but those of Pt's alloys with Cr or Fe (CrPt₃, FePt, FePt₃ and Fe₃Pt) lay about as far below.", "r²SCAN can give a metal moments that are too large, or that the real one lacks, and can choose the wrong order."], "structure": {"cell": {"a": 4.101, "c": 9.584}, "sites": [["Y", "2a", 0, 0, 0], ["Cr", "4d", 0, 0.5, 0.25], ["Fe", "4e", 0, 0, 0.3793]], "relaxed_in": "r²SCAN", "before_relaxation": {"source": "a calculated one from the Alexandria database", "space_group": "I4/mmm", "cell": {"a": 3.948, "c": 9.541}, "sites": [["Y", "2a", 0, 0, 0], ["Cr", "4d", 0, 0.5, 0.25], ["Fe", "4e", 0, 0, 0.3697]]}}, "values": {"formation_energy_eV_per_atom": 0.309, "energy_above_hull_meV_per_atom": 318, "cohesive_energy_eV_per_atom": 3.78, "band_gap_eV": 0.0, "states_at_fermi_level_per_eV_per_atom": 0.7, "unenhanced_sommerfeld_coefficient_mJ_per_K2_per_mol_of_atoms": 1.64, "density_g_per_cm3": 6.28, "volume_Å3_per_atom": 16.11, "magnetic_order": "ferrimagnetic", "kind_of_order_is_decided_in_this_method": true, "net_moment_μB_per_formula_unit": 1.22, "dimensions_of_bonding": 3, "is_polar": false, "nearest_neighbours_Å": {"Fe–Fe": 2.31, "Cr–Fe": 2.4, "Y–Fe": 3.12}, "neighbours": {"Y": "8 Fe at 3.12 Å and 8 Cr at 3.15 Å", "Cr": "4 Fe at 2.40 Å, 4 Cr at 2.90 Å and 4 Y at 3.15 Å [distorted cuboctahedron]", "Fe": "1 Fe at 2.31 Å, 4 Cr at 2.40 Å and 4 Y at 3.12 Å"}, "lowest_mixture_of_other_formulas": [{"formula": "Y6Fe23", "space_group": "Fm-3m", "share_of_atoms": 0.504, "formation_energy_eV_per_atom": -0.017, "structure_is_from": "the Materials Project"}, {"formula": "Cr", "share_of_atoms": 0.4}, {"formula": "Y", "share_of_atoms": 0.096}], "energy_above_that_mixture_meV_per_atom": 318}, "notes_on_the_results": {"notes": ["The formation energy is relative to hcp Y (ferromagnetic in r²SCAN, unlike the real metal; the moments lower that metal by about 40 meV per Y atom), antiferromagnetic bcc Cr and ferromagnetic bcc Fe."]}, "run_times": {"relaxation_and_ground_state": ["The learned potential PET-OMat, first guess at the structure, which DFT may not use (5 atoms): 10 s on 4 vCPUs (AMD EPYC).", "r²SCAN single point, 7 runs (5 atoms, spin-polarised): from 37 s (128 k-points) to 3.5 min (392 k-points, light settings) on 4 vCPUs (Intel Xeon), summing to 12 min.", "r²SCAN relaxation, 4 runs (5 atoms, 512 k-points): from 24 s (spin-polarised, 8 steps) to 51 s (spin-polarised, 7 steps) on 4 vCPUs (Intel Xeon), summing to 2.3 min.", "r²SCAN relaxation (10 atoms, 256 k-points, spin-polarised, 7 steps): 26 s on 16 vCPUs (Intel Xeon).", "r²SCAN single point, 24 runs: from 7 s (5 atoms, 512 k-points, light settings) to 2.3 min (10 atoms, 256 k-points, spin-polarised, light settings) on 4 vCPUs (Intel Xeon), summing to 15 min.", "r²SCAN single point, 7 runs (10 atoms, spin-polarised): from 7 s to 36 s (both of those: 256 k-points, light settings) on 16 vCPUs, summing to 2.4 min.", "r²SCAN single point with band energies (5 atoms, 1,152 k-points, bands at 284 k-points, spin-polarised): 6 s on 16 vCPUs (AMD EPYC).", "Together these used 2.7 vCPU-hours."]}}